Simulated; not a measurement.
{"formula": "GdTbCu2O4", "space_group": "P-3m1", "property": "relaxed structure and formation energy", "method": {"name": "r²SCAN", "program": "our DFT code", "known_error": "On compounds of trivalent lanthanides with 4f in the core in our tests, it missed measured volumes by 1.5% and five formation enthalpies by 0.1 eV per atom on average. Its competing phases and elements may have used any of our builds. Put on one zero, their energies agreed within 0.13 meV per atom in nine of ten, but about one magnetic run in fifty ended in another state."}, "notes": ["A learned potential took the relaxation's first steps, and DFT finished it. No distortion of lower symmetry was looked for, except any that an order of spins or orbitals brings, so the crystal may be unstable against one.", "The hull is built from a list of measured and predicted phases of these elements, in the same method. Most of those were relaxed by a learned potential and then loosely by DFT, which in a few left the potential's cell as it was.", "A label such as O1 counts that element's sites, in the structure's order.", "Our list of phases has no other structure of this formula, so none was compared.", "Tb is calculated as trivalent, with its 4f electrons held in the core, so their moment and levels are left out. Its PAW file is pslibrary's, regenerated with an added f projector that was set by agreement with VASP.", "Its gap is called direct or indirect in the zone of the magnetic cell, which is 4 times as large as the crystal's primitive cell and folds its bands.", "The gap in r²SCAN is usually too narrow, unless a real 4f level lies inside it.", "r²SCAN can choose the wrong magnetic order, or give one to a crystal that really has none."], "values": {"formation_energy_eV_per_atom": -2.542, "energy_above_hull_meV_per_atom": 23, "band_gap_eV": 2.94, "gap_is_direct": false, "least_direct_gap_eV": 2.98, "density_g_per_cm3": 6.68, "volume_Å3_per_atom": 15.77, "magnetic_order_without_the_4f_moments_of_Tb": "antiferromagnetic", "kind_of_order_is_decided_in_this_method": true, "net_moment_without_the_4f_moments_of_Tb_μB_per_formula_unit": 0.0, "dimensions_of_bonding": 3, "is_polar": false, "nearest_neighbours_Å": {"Cu–O": 1.8, "Tb–O": 2.31, "Gd–O": 2.32}, "neighbours": {"Gd": "6 O at 2.32 Å [GdO₆ octahedron, angles 79 to 101°]", "Tb": "6 O at 2.31 Å [TbO₆ octahedron, angles 78 to 102°]", "Cu": "2 O at 1.80 Å (180° apart)", "O1": "1 Cu at 1.80 Å and 3 Gd at 2.32 Å", "O2": "1 Cu at 1.80 Å and 3 Tb at 2.31 Å"}, "shortest_distances_of_other_pairs_Å": {"Tb–Cu": 3.5, "Gd–Cu": 3.52, "Gd–Gd": 3.59, "Tb–Tb": 3.59, "Cu–Cu": 3.59}, "lowest_mixture_of_other_formulas": [{"formula": "Gd3Tb5O12", "space_group": "I2_12_12_1", "share_of_atoms": 0.469, "formation_energy_eV_per_atom": -3.814, "structure_is_by_analogy": true}, {"formula": "CuO", "space_group": "C2/c", "share_of_atoms": 0.25, "formation_energy_eV_per_atom": -0.771, "structure_is_from": "the Materials Project"}, {"formula": "Gd7TbO12", "space_group": "I2_12_12_1", "share_of_atoms": 0.156, "formation_energy_eV_per_atom": -3.74, "structure_is_by_analogy": true}, {"formula": "Cu", "share_of_atoms": 0.125}], "energy_above_that_mixture_meV_per_atom": 23}, "structure": {"cell": {"a": 3.586, "c": 11.331}, "sites": [["Gd", "1a", 0, 0, 0], ["Tb", "1b", 0, 0, 0.5], ["Cu", "2d", "1/3", "2/3", 0.2512], ["O", "2d", "1/3", "2/3", 0.092], ["O", "2d", "1/3", "2/3", 0.4105]], "relaxed_in": "r²SCAN", "before_relaxation": {"source": "a calculated one from the Open Quantum Materials Database", "space_group": "P-3m1", "cell": {"a": 3.533, "c": 11.455}, "sites": [["Gd", "1a", 0, 0, 0], ["Tb", "1b", 0, 0, 0.5], ["Cu", "2d", "1/3", "2/3", 0.2507], ["O", "2d", "1/3", "2/3", 0.0929], ["O", "2d", "1/3", "2/3", 0.4085]]}}, "notes_on_the_results": {"notes": ["Through its 6 O, Gd shares edges with 6 Gd. Through its 6 O, Tb shares edges with 6 Tb. That count leaves out Cu.", "The formation energy is relative to ferromagnetic hcp Gd, hcp Tb (taken without spin, though weak 5d moments would lower that metal by about 20 meV per atom in r²SCAN with 4f frozen), fcc Cu and O₂ molecules.", "Holding 4f in the core leaves false steps in formation energy from one lanthanide to the next. In our tests against measurement, and relative to La₂O₃, the sesquioxides in plain r²SCAN are bound too weakly by 0.4 eV for each Pr, 0.25 for Nd and 0.1 for Sm, and too strongly by up to 0.1 for Tb to Er and 0.2 for Tm. Gd's and Lu's, with 4f in the valence, are 0.15 and 0.2 too weak on that scale. The steps are smaller in alloys. The energy above the hull mostly cancels these steps. r²SCAN binds monovalent Cu in oxides too weakly against divalent Cu and the metal, by about 0.1 eV for each Cu atom in our test against measurement. So it makes Cu₂O unstable against CuO and Cu, though the real one is stable. A frozen 4f shell overstates the lanthanides' contraction. In our r²SCAN tests against measured cells, insulators' volumes were typically 2% too large with Pr or Nd and 1 to 2% too small with Dy to Tm, against 0.5% too large with Y, La or Lu. Tb's filled 4f level can really lie above the anions' bands, and narrow the gap greatly. Tb₂O₃'s measured optical gap is 3.8 eV (quoted by Gillen et al., arXiv:1208.0503), while in our test HSE06 gave 5.1 with Tb's 4f shell frozen."]}, "run_times": {"relaxation_and_ground_state": ["The learned potential PET-OMat, first guess at the structure, which DFT may not use (8 atoms): 8 s on 4 vCPUs (Intel Xeon).", "Our DFT code, r²SCAN single point, 8 runs (spin-polarised): from 14 s (8 atoms, 98 k-points, light settings) to 35 s (8 atoms, 432 k-points) on 4 vCPUs (Intel Xeon), summing to 3.4 min.", "Our DFT code, r²SCAN single point, 5 runs (spin-polarised): from 13 s (16 atoms, 288 k-points) to 2.7 min (32 atoms, 144 k-points) on 16 vCPUs, summing to 4.3 min.", "Our DFT code, r²SCAN relaxation (8 atoms, 98 k-points, spin-polarised, 5 steps): 25 s on 4 vCPUs (Intel Xeon).", "Our DFT code, r²SCAN single point with band energies, 3 runs (32 atoms, 144 k-points, spin-polarised): from 52 s (bands at 53 k-points) to 4.0 min (bands at 81 k-points) on 16 vCPUs, summing to 7.8 min.", "Together these used 3.5 vCPU-hours."]}}